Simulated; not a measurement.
{"formula": "Ca3Ir2Zn3", "space_group": "Cmcm", "property": "plasma frequency and Fermi velocity", "method": {"name": "r²SCAN", "program": "The DFT code and BoltzTraP2 26.3.1", "known_error": "In our tests on 28 metals, its plasma frequencies missed the measured ones by 13% in the median and were mostly too high, most of all in the magnets Fe and FeSn, at 1.7 and 2.6 times the measured."}, "notes": ["BoltzTraP2 interpolated the bands from 321 irreducible k-points. The sums over the Fermi surface are at 300 K, without spin–orbit coupling. The plasma frequency is Drude's, unscreened. All electrons are taken to have one mean free path λ, which isn't calculated. Correlations that make electrons heavier are left out."], "structure": {"cell": {"a": 4.295, "b": 10.319, "c": 15.362}, "sites": [["Ca", "4c", 0, 0.1341, 0.25], ["Ca", "8f", 0, 0.4261, 0.1039], ["Ir", "8f", 0, 0.2805, 0.6072], ["Zn", "4c", 0, 0.8268, 0.25], ["Zn", "8f", 0, 0.1495, 0.0367]], "relaxed_in": "r²SCAN", "starting_structure": "a calculated one from the Open Quantum Materials Database"}, "values": {"plasma_frequency_eV": 2.99, "rms_fermi_velocity_1e5_m_per_s": 4.59, "resistivity_times_mean_free_path_1e-16_ohm_m2": 27.7, "lowest_plasma_frequency_eV": 2.49, "highest_plasma_frequency_eV": 3.44, "resistivity_times_mean_free_path_along_best_axis_1e-16_ohm_m2": 24.4, "resistivity_times_mean_free_path_along_worst_axis_1e-16_ohm_m2": 35.3}, "ground_state": {"method": "r²SCAN", "program": "dft", "energy_above_hull_meV_per_atom": 48, "magnetic_order": "none"}, "notes_on_the_results": {"notes": ["The plasma frequency is 3.44 eV along c, 2.97 along a and 2.49 along b, with a root mean square of 2.99. On their own k-mesh, these sums have 0.35 states per eV and atom at the Fermi level.", "The resistivity times λ is 24.4 × 10⁻¹⁶ Ω m² along c, 25.7 along a and 35.3 along b, with a harmonic mean of 27.7."]}, "run_times": {"this_property": ["r²SCAN single point with band energies, 5 runs (16 atoms, 160 k-points): from 18 s (bands at 147 k-points) to 1.8 min (bands at 321 k-points) on 16 vCPUs, summing to 4.5 min.", "BoltzTraP2, band interpolation and Boltzmann transport, 3 runs (16 atoms, 8 bands): from 2 s (60 irreducible k-points) to 3 s (321 irreducible k-points) on 4 vCPUs (AMD EPYC), summing to 7 s.", "Together these used 73 vCPU-minutes."]}}